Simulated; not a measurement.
{"formula": "Mg(NH3)2I2", "space_group": "C2/m", "property": "band gap under pressure", "method": {"name": "r²SCAN+rVV10, from cells of slightly less and more volume with the shape and atoms relaxed, at 0 K", "program": "dft", "known_error": "In our tests of r²SCAN on nine mostly stiff crystals without moments, the gap's dE/d ln V was on average 1.0 eV from the measured one and its dE/dP 7 meV per GPa, though a soft crystal's error per GPa can be many times that."}, "notes": ["Its molecules, chains or layers are only weakly bound to one another, so the modulus, and any slope per GPa, is rough.", "The slopes leave out spin–orbit coupling, which can change them.", "The remaining notes are on the crystal's structure and ground state.", "The gap in r²SCAN+rVV10 is typically 20 to 30% too narrow, by our tests.", "With spin–orbit coupling a gap in r²SCAN+rVV10 is usually too narrow, so it needn't be nearer the real one than the gap without."], "values": {"gap_slope_with_pressure_meV_per_GPa": 167, "gap_slope_with_log_volume_eV": -2.72, "least_direct_gap_slope_with_log_volume_eV": -2.25, "hydrostatic_bulk_modulus_GPa": 16.2}, "structure": {"cell": {"a": 8.918, "b": 8.704, "c": 4.268, "beta": 90.98}, "sites": [["Mg", "2a", 0, 0, 0], ["N", "4i", 0.2387, 0, 0.0033], ["H", "4i", 0.2838, 0, 0.7857], ["H", "8j", 0.216, 0.4069, 0.8846], ["I", "4h", 0, 0.2393, 0.5]], "relaxed_in": "r²SCAN+rVV10", "starting_structure": "a guess, made by putting other elements into another crystal's structure, and relaxing or resizing it with learned potentials"}, "ground_state": {"method": "r²SCAN+rVV10", "program": "dft", "energy_above_hull_meV_per_atom": 0, "band_gap_eV": 4.26, "band_gap_with_spin_orbit_eV": 4.11, "magnetic_order": "none"}, "notes_on_the_results": {"notes": ["With 2% less and more volume (steps of 0.02 in ln V), and the shape and atoms relaxed, the pressure changes by +0.34 and −0.31 GPa, which is a bulk modulus of 16.2 GPa. Each 1% of volume changes a by 0.35%, b by 0.42% and c by 0.23%, and the angles too.", "The r²SCAN+rVV10 gap changes by +56 meV when squeezed and by −53 meV when stretched, so dE/d ln V is −2.72 eV and dE/dP is 167.4 meV per GPa.", "The least direct gap changes by +47 meV when squeezed and by −43 meV when stretched, so its dE/d ln V is −2.25 eV and its dE/dP is 138.4 meV per GPa."]}, "run_times": {"this_property": ["r²SCAN+rVV10 relaxation in a fixed cell, 7 runs (11 atoms, 216 k-points): from 6 s (1 step) to 21 s (5 steps) on 16 vCPUs (Intel Xeon), summing to 95 s.", "r²SCAN+rVV10 single point with band energies, 3 runs (11 atoms, 54 k-points, bands at 76 k-points): 4 to 7 s each on 16 vCPUs (Intel Xeon), summing to 18 s.", "Together these used 30 vCPU-minutes."]}}